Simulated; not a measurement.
{"formula": "Ca4Bi6O13", "space_group": "Amm2", "property": "Bader charges", "method": {"name": "r²SCAN, with Bader's analysis of the density", "program": "our DFT code", "known_error": "In our tests on over 100 crystals, our DFT code's and VASP's mean charges of an element differed by 0.01 e in the median, and by about 0.3 e at most, in perchlorates, where our DFT code's match a calculation with all the electrons."}, "notes": ["Sites are numbered by element in the order of the structure's list, and are given only where an element's atoms differ by 0.05 e or more.", "A Bader charge is not an oxidation state: in a salt it's usually smaller, and in an alloy it also counts how the atoms share the space.", "Our own script averages the atoms' charges, and gives any maximum of the density on a bond between two like atoms of a non-metal or metalloid to those atoms.", "The values leave out spin–orbit coupling.", "The remaining notes are on the crystal's structure and ground state.", "With spin–orbit coupling a gap in r²SCAN is usually too narrow, so it needn't be nearer the real one than the gap without."], "structure": {"cell": {"a": 7.229, "b": 17.473, "c": 5.935}, "sites": [["Ca", "8f", 0.2469, 0.2147, 0], ["Bi", "4c", 0.2723, 0, 0.0707], ["Bi", "4d", 0, 0.1118, 0.5495], ["Bi", "4e", 0.5, 0.1136, 0.558], ["O", "2a", 0, 0, 0.168], ["O", "4d", 0, 0.217, 0.7156], ["O", "4e", 0.5, 0.2203, 0.706], ["O", "8f", 0.2433, 0.1536, 0.3559], ["O", "8f", 0.267, 0.0895, 0.8401]], "relaxed_in": "r²SCAN", "starting_structure": "a calculated one from the Materials Project"}, "values": {"mean_charges_e": {"Ca": 1.59, "Bi": 1.78, "O": -1.31}, "charges_of_unlike_sites_e": {"Bi1": 1.74, "Bi2": 1.82, "Bi3": 1.79, "O1": -1.24, "O2": -1.35, "O3": -1.33, "O4": -1.33, "O5": -1.29}, "mean_basin_volumes_Å3": {"Ca": 12.0, "Bi": 21.2, "O": 15.3}}, "ground_state": {"method": "r²SCAN", "program": "our DFT code", "energy_above_hull_meV_per_atom": 4, "magnetic_order": "none"}, "notes_on_the_results": {"notes": ["The remaining notes are on the crystal's structure and ground state.", "The crystal's relaxation began in space group Pm with 23 atoms in the primitive cell, and ended within 0.03 Å of the higher symmetry of space group Amm2.", "Without spin–orbit coupling, a wide gap in r²SCAN of an oxide of Bi is typically within about 10% of the measured edge of absorption."]}, "run_times": {"this_property": ["Our DFT code, r²SCAN single point with Bader charges (23 atoms, 120 k-points): 14 s on 16 vCPUs (AMD EPYC)."]}}